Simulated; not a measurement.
{"formula": "Sr2Pd5Cu2Sb", "space_group": "P4/mbm", "property": "electric field gradients and quadrupole couplings", "method": {"name": "r²SCAN", "program": "our DFT code", "known_error": "In our tests on 74 crystals, 83 quadrupole couplings of various elements lay typically 10% from the measured ones, and within 25% four times in five, though small ones can be far off."}, "notes": ["The gradients are for atoms at rest. Vzz is the tensor's principal value of largest size. A coupling is the size of eQVzz/h, for the isotope's tabulated quadrupole moment Q (Stone, IAEA, INDC(NDS)-0833, 2021). A site's number counts its element's sites in the structure's order.", "Spin–orbit coupling is left out, which can move the gradients at and beside Sb. In our tests it moved some heavy elements' by next to nothing, and Bi's in Bi₂Se₃ by over half."], "caution": "Some of these results are doubtful; see the notes after them.", "values": {"sites": {"Sr": {"Vzz_1e21_V_per_m2": 3.43, "asymmetry": 0.6, "isotope": "87Sr", "quadrupole_coupling_size_MHz": 25.3, "highest_NQR_line_MHz": 4.08}, "Pd1": {"Vzz_1e21_V_per_m2": -15.0, "asymmetry": 0.04, "isotope": "105Pd", "quadrupole_coupling_size_MHz": 240, "highest_NQR_line_MHz": 71.9}, "Pd2": {"Vzz_1e21_V_per_m2": -7.77, "asymmetry": 0.38, "isotope": "105Pd", "quadrupole_coupling_size_MHz": 124, "highest_NQR_line_MHz": 36.2}, "Cu": {"Vzz_1e21_V_per_m2": -6.1, "asymmetry": 0.5, "Vzz_axis": "along c", "isotope": "63Cu", "quadrupole_coupling_size_MHz": 32.5, "highest_NQR_line_MHz": 16.9}, "Sb": {"Vzz_1e21_V_per_m2": 14.5, "asymmetry": 0.0, "isotope": "121Sb", "quadrupole_coupling_size_MHz": 191, "highest_NQR_line_MHz": 57.2}}}, "structure": {"cell": {"a": 9.825, "c": 3.793}, "sites": [["Sr", "4g", 0.1749, 0.6749, 0], ["Pd", "2c", 0, 0.5, 0.5], ["Pd", "8j", 0.0641, 0.2102, 0.5], ["Cu", "4g", 0.3763, 0.8763, 0], ["Sb", "2a", 0, 0, 0]], "relaxed_in": "r²SCAN", "starting_structure": "a calculated one from the Alexandria database"}, "ground_state": {"method": "r²SCAN", "program": "our DFT code", "energy_above_hull_meV_per_atom": 47, "magnetic_order": "none"}, "notes_on_the_results": {"notes": ["By Löwdin's projections, Cu's d orbitals hold 9.76 electrons, and dxy + dx²−y² − (dxz + dyz)/2 − dz² is +0.04, with z along the axis of Vzz. These counts move charge from anions to cations, so they compare only between sites with like neighbours, and to about 0.03 electron. A positive imbalance makes Vzz more positive, but uneven p orbitals, which aren't counted, often outweigh it.", "The gradient at Pd1 and Pd2 is what is left of large parts that cancel. In our repeats of gradients over 0.3 × 10²¹ V/m² that passed our other checks, our DFT code's and VASP's sizes differed by over a quarter at 3 of 36 sites of Pd and 12 of 55 of Pt.", "At Sr, Pd1, Pd2 and Sb, a coarser mesh of k-points may change the gradient by up to a quarter, or by 0.04 × 10²¹ V/m² where it is small."]}, "run_times": {"this_property": ["Our DFT code, r²SCAN single point with electric field gradients, 2 runs (20 atoms): 22 s (252 k-points) and 26 s (500 k-points) on 16 vCPUs (Intel Xeon).", "Our DFT code, r²SCAN single point (20 atoms, 252 k-points): 35 s on 16 vCPUs (Intel Xeon).", "Together these used 22 vCPU-minutes."]}}